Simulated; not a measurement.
{"formula": "Mg2Co", "space_group": "I4/mcm", "property": "relaxed structure and formation energy", "method": {"name": "r²SCAN", "program": "dft", "known_error": "On magnetic metals in our tests, it missed measured formation enthalpies by 0.08 eV per atom and volumes by 2% on average. Its competing phases and elements may have used any of our builds. Put on one zero, their energies agreed within 0.13 meV per atom in nine of ten, but about one magnetic run in fifty ended in another state."}, "notes": ["A learned potential took the relaxation's first steps, and DFT finished it. No distortion of lower symmetry was looked for, except any that an order of spins or orbitals brings, so the crystal may be unstable against one.", "The hull is built from a list of measured and predicted phases of these elements, in the same method. Most of those were relaxed by a learned potential and then loosely by DFT, which in a few left the potential's cell as it was.", "In our tests the cohesive energies of 22 transition metals missed by 0.4 eV per atom on average, and a compound carries its elements' errors in proportion.", "The states at the Fermi level are averaged over about 0.1 eV.", "The formation energy is relative to hcp Mg and ferromagnetic fcc Co (lower in r²SCAN than its usual form).", "r²SCAN puts the magnetic metals Cr, Fe and Co too low in energy beside many of their compounds, so one that has been made can seem unstable, most of all where that element is among its competing phases. In our tests, the formation energies of CoSb, Co₂P, Zr₂Co, HfCo₂, FeGe, FeSi and Cr₃Si lay about 0.1 to 0.2 eV per atom above measured ones, but those of Pt's alloys with Cr or Fe (CrPt₃, FePt, FePt₃ and Fe₃Pt) lay about as far below.", "r²SCAN can give a metal moments that are too large, or that the real one lacks, and can choose the wrong order."], "values": {"formation_energy_eV_per_atom": 0.104, "energy_above_hull_meV_per_atom": 104, "cohesive_energy_eV_per_atom": 2.61, "band_gap_eV": 0.0, "states_at_fermi_level_per_eV_per_atom": 0.4, "unenhanced_sommerfeld_coefficient_mJ_per_K2_per_mol_of_atoms": 0.95, "density_g_per_cm3": 3.46, "volume_Å3_per_atom": 17.22, "magnetic_order": "ferromagnetic", "kind_of_order_is_decided_in_this_method": true, "net_moment_μB_per_formula_unit": 1.17, "dimensions_of_bonding": 3, "is_polar": false, "nearest_neighbours_Å": {"Co–Co": 2.48, "Mg–Co": 2.7}, "neighbours": {"Mg": "4 Co at 2.70 Å and 11 Mg at 2.87 to 3.38 Å", "Co": "2 Co at 2.48 Å and 8 Mg at 2.70 Å"}, "lowest_mixture_of_other_formulas": [{"formula": "Mg", "share_of_atoms": 0.667}, {"formula": "Co", "share_of_atoms": 0.333}], "energy_above_that_mixture_meV_per_atom": 104}, "structure": {"cell": {"a": 6.457, "c": 4.957}, "sites": [["Mg", "8h", 0.1713, 0.6713, 0], ["Co", "4a", 0, 0, 0.25]], "relaxed_in": "r²SCAN", "before_relaxation": {"source": "a calculated one from the Alexandria database", "space_group": "I4/mcm", "cell": {"a": 6.395, "c": 5.074}, "sites": [["Mg", "8h", 0.1728, 0.6728, 0], ["Co", "4a", 0, 0, 0.25]]}}, "notes_on_the_results": {"notes": ["Another structure of this formula, one built by analogy with a form of Mg₂Ni, in space group P6_222, lies 17 meV per atom below the crystal. That structure has a formation energy of 0.087 eV per atom and 17.1 Å³ per atom, and is listed with 18 atoms in its primitive cell. On its own mesh of k-points, that structure's gap is zero in r²SCAN.", "The relaxed crystal is itself among the listed phases, one built by analogy with a form of Mg₂Ni."]}, "run_times": {"relaxation_and_ground_state": ["The learned potential PET-OMat, first guess at the structure, which DFT may not use (6 atoms): 10 s on 4 vCPUs (AMD EPYC).", "r²SCAN single point, 7 runs: from 8 s (6 atoms, 8×8×8 k-mesh, light settings) to 26 s (6 atoms, 1,280 k-points, spin-polarised) on 4 vCPUs (Intel Xeon), summing to 2.1 min.", "r²SCAN single point, 7 runs (spin-polarised): from 6 s (24 atoms, 128 k-points, light settings) to 59 s (24 atoms, 320 k-points) on 16 vCPUs, summing to 2.1 min.", "r²SCAN relaxation, 6 runs (spin-polarised): from 4 s (6 atoms, 360 k-points, 6 steps) to 64 s (24 atoms, 120 k-points, 4 steps) on 16 vCPUs, summing to 2.7 min.", "r²SCAN single point (12 atoms, 256 k-points, spin-polarised, light settings): 56 s on 4 vCPUs (Intel Xeon).", "r²SCAN single point (12 atoms, 256 k-points, spin-polarised, light settings): 5 s on 16 vCPUs (AMD EPYC).", "r²SCAN single point with band energies (6 atoms, 1,280 k-points, bands at 216 k-points, spin-polarised): 25 s on 16 vCPUs (Intel Xeon).", "Together these used 97 vCPU-minutes."]}}